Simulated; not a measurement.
{"formula": "HfV2", "space_group": "Fd-3m", "property": "relaxed structure and ground state", "method": {"name": "RPBE", "program": "dft", "in_general": "The crystal is relaxed with density functional theory in a plane-wave PAW code, using RPBE, a GGA functional, with spin. DFT starts from a learned potential's guess (PET-MAD or PET-OMat) where that lies near the starting structure, and from the starting structure too where the guess goes far. A few collinear magnetic orders are tried wherever a moment survives, and the relaxation keeps the starting symmetry unless such an order lowers it. All this is at 0 K, for perfectly ordered crystals, without zero-point energy, spin–orbit coupling, a Hubbard U or long-range dispersion forces."}, "caution": "Some of these results are doubtful; see the notes after them.", "values": {"volume_Å3_per_atom": 16.77, "density_g_per_cm3": 9.25, "formation_energy_eV_per_atom": 0.036, "band_gap_eV": 0.0, "magnetic_order": "ferromagnetic", "net_spin_moment_μB_per_formula_unit": 1.08, "largest_atomic_spin_moment_μB": 0.3}, "structure": {"origin_choice": 2, "cell": {"a": 7.383}, "sites": [["Hf", "8a", 0.125, 0.125, 0.125], ["V", "16d", 0.5, 0.5, 0.5]], "relaxed_in": "RPBE", "starting_structure": "a measured one from the Crystallography Open Database", "before_relaxation": {"space_group": "Fd-3m", "origin_choice": 2, "cell": {"a": 7.387}, "sites": [["Hf", "8a", 0.125, 0.125, 0.125], ["V", "16d", 0.5, 0.5, 0.5]]}}, "measured": ["Measured at an unlisted temperature: a = 7.387 Å (Rapp and Benediktsson, Physics Letters A 74, 449, 1979; COD 1538991). The relaxed volume is 0.2% smaller."], "notes_on_the_results": {"notes": ["Relaxed HfV₂: space group Fd-3m, 6 atoms in the primitive cell, 16.77 Å³ per atom, 9.25 g/cm³", "Neighbours: Hf has 12 V at 3.06 Å and 4 Hf at 3.20 Å. V has 6 V at 2.61 Å and 6 Hf at 3.06 Å [icosahedron].", "Formation energy: 0.036 eV per atom, from hcp Hf (space group P6_3/mmc) and bcc V (space group Im-3m).", "Magnetism: undecided, since the lowest states are too close to rank with confidence. One has no moments, and the results here are for another, which is ferromagnetic, with a net moment of 1.08 μB per formula unit (μ₀M = 0.250 T). The moments within atomic spheres, whose radii are about 0.4 of each atom's shortest bond and so grow with it, are Hf 0.12, V 0.30 μB. DFT often gives a metal weak moments that the real one lacks, so these may not be real.", "This is the lowest state found from six collinear starts. On the structure relaxed from parallel spins, rougher runs with fewer k-points give the states these energies in meV per V: parallel, −1.8; no moments, 0. With the full k-points, and relaxed only where that promised a gain, the best other state lies 3.3 meV per V higher.", "Band gap (RPBE): none, so it is a metal. The density of states at the Fermi level, averaged over about 0.1 eV, is 2.43 per eV per atom. Its spin polarisation is 33%, in favour of the minority spin."]}, "run_times": {"this_calculation": ["RPBE single point, 11 runs: from 2 s (6 atoms, 432 k-points, light settings) to 2.5 min (12 atoms, 256 k-points, spin-polarised, light settings) on 4 vCPUs (Intel Xeon), summing to 8.1 min.", "RPBE relaxation (6 atoms, 7×7×7 k-mesh, 5 steps): 24 s on 4 vCPUs (Intel Xeon).", "RPBE single point with band energies (6 atoms, 1,024 k-points, bands at 96 k-points, spin-polarised): 97 s on 4 vCPUs (Intel Xeon).", "Together these used 41 vCPU-minutes."]}}